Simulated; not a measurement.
{"formula": "MgTi", "space_group": "P4/nmm", "property": "orbital make-up of the electronic states", "method": {"name": "r²SCAN, with Löwdin's projections of the states", "program": "our DFT code", "known_error": "In our tests on 61 crystals, our DFT code and VASP agreed within 0.05 eV on a centre and 1 point on a share nine times in ten, but another choice of orbitals often changes a share by 10 to 60% of itself, and typically moves a centre by 0.1 eV, or by 0.3 for an early metal's d and 0.7 for a metal's p."}, "notes": ["Our DFT code projects the states on free atoms' orbitals, made orthogonal by Löwdin's method, and our own script averages over energy, so counts and shares are approximate.", "A shell's centre is the mean energy of the middle 80% of its filled states, over all its element's atoms, and its marks are the means around their 10% and 90% points. Its count includes its share of the bonds, so a formally empty shell has one too.", "Energies are from the Fermi level, and states are counted down to −17 eV. A shell may have gaps between its marks, so its centre is a mean and needn't be a level. Weight in a distant band can pull a mark far out, and the centre too.", "Densities of states are of both spins, and are converged to about 5%, except beside narrow peaks and in dips. Those at the Fermi level are averaged over about 0.1 eV, so beside a steep edge they take in its tail.", "The rest of the states lies in shells that aren't named, such as most elements' outer s, or in no orbital, as between the atoms. Most metals' empty p shells aren't projected on, so their neighbours' counts and shares take in part of that weight."], "values": {"filled_shells": {"Ti 3d": {"electrons_per_atom": 3.0, "centre_eV": -1.41, "lower_mark_eV": -2.5, "upper_mark_eV": -0.6}}, "states_at_the_fermi_level_per_eV_per_atom": 0.51, "mean_states_per_eV_per_atom_in_ranges_from_the_fermi_level": {"−1.5 to 0 eV": 0.85, "−0.3 to 0 eV": 0.31, "0 to 0.3 eV": 0.72, "0 to 1.5 eV": 1.26}, "shares_at_the_fermi_level_percent": {"Ti 3d": 76, "the rest": 24}, "states_at_the_fermi_level_per_eV_per_atom_of_its_element": {"Ti 3d": 0.77}}, "structure": {"origin_choice": 2, "cell": {"a": 2.884, "c": 9.348}, "sites": [["Mg", "2c", 0.25, 0.25, 0.1342], ["Ti", "2c", 0.25, 0.25, 0.6037]], "relaxed_in": "r²SCAN", "starting_structure": "a calculated one from the Alexandria database"}, "ground_state": {"method": "r²SCAN", "program": "our DFT code", "energy_above_hull_meV_per_atom": 28, "magnetic_order": "none"}, "notes_on_the_results": {"notes": ["Within 1.5 eV of the Fermi level the density of states, per eV and atom and averaged over about 0.1 eV, is highest (1.70) at +1.15 eV. Within 1.5 eV of the Fermi level it is lowest (0.25) at −0.20 eV."]}, "run_times": {"this_property": ["Our DFT code, r²SCAN single point with density of states (4 atoms, 576 k-points, 3,703-point k-mesh for the density of states): 24 s on 4 vCPUs (Intel Xeon)."]}}